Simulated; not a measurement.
{"formula": "HgCd7Te8", "space_group": "F-43m", "property": "point defect", "of": {"defect": "In on Cd's site", "site": ["Cd", "24g", 0.0003, 0.25, 0.25]}, "method": {"name": "DD-RSH-CAM supercell at one k-point, with the atoms relaxed from where r²SCAN+rVV10 left them after a search in PBEsol, and corrected for its size, with r²SCAN+rVV10's changes of energy in a larger supercell of 128 atoms", "program": "VASP 6.6.1, with our DFT code for the band gap and the permittivities, and pydefect 0.10.1 for the correction", "known_error": "Seventeen donors' levels were 0.19 eV from measured ones on average, but the six deeper than 0.1 eV were 0.4 off and the worst 1.7; those tests had no larger supercell and no relaxation in the hybrid."}, "notes": ["Only the nearest neighbours are listed, so longer bonds may be left out. An element's sites are numbered in the order in which the structure lists them.", "A shallow level's depth isn't the hybrid's own, since the model takes its mass and permittivity from the study in r²SCAN.", "The remaining notes are on the crystal's structure and ground state.", "Without spin–orbit coupling, a narrow gap in r²SCAN+rVV10 of a compound of Sb, Te, Hg or Tl can be too wide as well as too narrow.", "With spin–orbit coupling a gap in r²SCAN+rVV10 is usually too narrow, so it needn't be nearer the real one than the gap without."], "caution": "The crystal's structure or ground state is in some doubt; see the notes after the results.", "structure": {"cell": {"a": 13.037}, "sites": [["Hg", "4a", 0, 0, 0], ["Cd", "4b", 0.5, 0.5, 0.5], ["Cd", "24g", 0.0003, 0.25, 0.25], ["Te", "16e", 0.375, 0.375, 0.375], ["Te", "16e", 0.8747, 0.8747, 0.8747]], "relaxed_in": "r²SCAN+rVV10", "starting_structure": "an ordered model of a disordered alloy, made by putting other elements into a structure from the Materials Project or the Crystallography Open Database and relaxing it with the learned potential PET-OMat"}, "values": {"host_band_gap_eV": 1.64, "stable_charges": [1, 0], "transition_levels": [{"charges": "+1/0", "above_valence_band_eV": 1.64, "below_conduction_band_eV": 0.0, "kind": "shallow donor"}]}, "ground_state": {"method": "r²SCAN+rVV10", "program": "our DFT code", "energy_above_hull_meV_per_atom": 2, "magnetic_order": "none"}, "notes_on_the_results": {"notes": ["Charges from +1 to −1 were calculated, in a supercell of 64 atoms whose images lie 13.0 Å apart. There, at one mean-value k-point, away from Γ, VASP relaxed 25 defect structures with PBEsol, and then, with r²SCAN+rVV10, the best at each charge that the defect held. A relaxation stops, often at its first step in the second functional, once it is predicted to gain under 4 meV more in the first or 8 meV in the second, and that gain is counted. One that runs out of steps may have up to 50 meV left. The size correction (after Kumagai and Oba) uses a static permittivity of 11.7. Each of two sites of Cd had its own search through the charges. The numbers here are for the site Cd2, on which the defect costs least in r²SCAN+rVV10, to within 0.05 eV, at a charge of +1.", "VASP then relaxed the perfect cell and three of the defect's structures in DD-RSH-CAM, on the same lattice but without dispersion forces. The perfect cell's atoms moved by up to 0.02 Å, which gained 0.01 eV, and the defect's structures were given the same moves beforehand. The valence-band top is the perfect cell's highest level, moved by r²SCAN's step from its k-point to the true top, and the gap of 1.6 eV is DD-RSH-CAM's by our DFT code. These values leave out spin–orbit coupling, which narrows the ground state's gap by 0.25 eV. DD-RSH-CAM's share of exact exchange falls from 100% at short range to 12% at long range, which is the inverse of the crystal's electronic permittivity, and is half way between at 0.4 Å.", "With r²SCAN+rVV10, VASP also relaxed the states that are stable or nearly so in a larger supercell, of 128 atoms whose images lie 18.4 Å apart, and corrected them likewise. That changed their energies by +0.01 eV at +1. DD-RSH-CAM wasn't run in that cell, and its energies at those charges are given the same changes.", "As the Fermi level rises through the gap, the defect's charge goes from +1 to 0. (+1/0) is shallow: no deeper state of its electron was found, and a hydrogen-like model with a calculated band mass of 0.097 free-electron masses binds it by under 0.01 eV. No negative state was found to be stable in the gap (though the crossing (+1/−1) lies only 0.33 eV inside the conduction band).", "Counting from the valence-band top, the study from r²SCAN+rVV10's energies, in HSE06's gap of 1.3 eV, has (+1/0) shallow, under 0.01 eV from the conduction-band bottom by a hydrogen-like model.", "At a charge of +1, it has 4 Te at 2.80 Å, where Cd had 4 Te at 2.82 Å.", "At a charge of −1 it can rearrange, but the best such structure that was found misses being stable by 0.67 eV where it comes nearest: it has 3 Te at 3.01 Å, 2 Cd at 3.25 Å and 1 Hg at 3.31 Å, where Cd had 4 Te at 2.82 Å (of which 1 Te is now 4.42 Å away), and lies 2.0 Å off the site.", "The defect's own relaxation in DD-RSH-CAM gained 0.01 eV at +1, 0.01 eV at 0 and 0.01 eV at −1.", "At a charge of −1 the extra electrons spread widely from each of the search's usual starting structures that settled in PBEsol, whose conduction band lies too low. So four distorted starting structures were relaxed again at a k-point where that band lies 0.61 eV higher. The lowest structure that kept those electrons localised was relaxed in r²SCAN+rVV10 at the usual k-point, and kept them there too.", "The levels on the other site are only for information, and are from r²SCAN+rVV10's energies in the first supercell, counted from HSE06's valence-band top. On Cd1 it costs 0.03 eV more in mid-gap, and has (+1/0) shallow, under 0.01 eV from the conduction-band bottom by a hydrogen-like model.", "The remaining notes are on the crystal's structure and ground state.", "The ground state's band edges weren't searched for again with spin–orbit coupling, so its gap with that may be too wide."]}, "run_times": {"this_property": ["Our DFT code, r²SCAN DFPT permittivity and Born charges with their ground state (16 atoms, 4×4×4 k-mesh, further k-points of its own for the field's response): 86 s on 16 vCPUs (AMD EPYC).", "Our DFT code, RPA@r²SCAN dielectric matrix at one q-point with its ground state (16 atoms, 1 k-point, 2,311 empty bands, 100 eV screening cutoff): 75 s on 16 vCPUs (AMD EPYC).", "Our DFT code, DD-RSH-CAM single point (16 atoms, 3×3×3 k-mesh): 1.8 min on 16 vCPUs (AMD EPYC).", "Our DFT code, DD-RSH-CAM's screened stand-in single point with band energies (16 atoms, 3×3×3 k-mesh, bands at 1 k-point): 2.5 min on 16 vCPUs (AMD EPYC).", "Our DFT code, r²SCAN single point, 2 runs (16 atoms): 5 s (16 k-points) and 16 s (4×4×4 k-mesh) on 4 vCPUs (AMD EPYC).", "Our DFT code, r²SCAN single point with band energies (16 atoms, 4×4×4 k-mesh, bands at 20 k-points): 15 s on 16 vCPUs (AMD EPYC).", "Our DFT code, r²SCAN single point with band energies, 2 runs (16 atoms, 4×4×4 k-mesh): 23 s (bands at 2 k-points) and 26 s (bands at 4 k-points) on 4 vCPUs (AMD EPYC).", "Our DFT code, HSE06 single point with band energies (16 atoms, 3×3×3 k-mesh, bands at 1 k-point): 93 s on 16 vCPUs (AMD EPYC).", "Our DFT code, r²SCAN DFPT Γ-point phonons, permittivity and Born charges with their ground state (16 atoms, 4×4×4 k-mesh, further k-points of its own for the field's response): 3.0 min on 16 vCPUs (AMD EPYC).", "pydefect, finite-size charge corrections, 28 runs: 2 to 4 s each on 4 vCPUs, summing to 75 s.", "Its runs, timed or not, include those on the perfect crystal, and the semilocal search for the defect's structures."]}}